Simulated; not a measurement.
{"formula": "V2Te3", "space_group": "R-3c", "property": "Bader charges", "method": {"name": "r²SCAN, with Bader's analysis of the density", "program": "our DFT code", "known_error": "In our tests on over 100 crystals, our DFT code's and VASP's mean charges of an element differed by 0.01 e in the median, and by about 0.3 e at most, in perchlorates, where our DFT code's match a calculation with all the electrons."}, "notes": ["A Bader charge is not an oxidation state: in a salt it's usually smaller, and in an alloy it also counts how the atoms share the space.", "Our own script averages the atoms' charges, and gives any maximum of the density on a bond between two like atoms of a non-metal or metalloid to those atoms.", "Electrons between the atoms, as in an electride, count as an atom's unless the density has a maximum there.", "The values leave out spin–orbit coupling.", "The remaining notes are on the crystal's structure and ground state.", "r²SCAN can give a metal moments that are too large, or that the real one lacks, and can choose the wrong order.", "r²SCAN's large moments on V made several metals' volumes over 5% too large in our tests."], "caution": "The crystal's structure or ground state is in some doubt; see the notes after the results.", "structure": {"cell": {"a": 6.935, "c": 18.14}, "sites": [["V", "12c", 0, 0, 0.1656], ["Te", "18e", 0.3316, 0, 0.25]], "relaxed_in": "r²SCAN", "starting_structure": "a calculated one, made by putting other elements into a structure from the Materials Project or the Crystallography Open Database and relaxing it with the learned potential PET-OMat"}, "values": {"mean_charges_e": {"V": 1.12, "Te": -0.75}, "mean_basin_volumes_Å3": {"V": 12.1, "Te": 33.9}}, "ground_state": {"method": "r²SCAN", "program": "our DFT code", "energy_above_hull_meV_per_atom": 27, "magnetic_order": "ferromagnetic"}, "notes_on_the_results": {"notes": ["The remaining notes are on the crystal's structure and ground state.", "The search of magnetic orders also led to another form, with space group C2/c and 25.11 Å³ per atom, which is 7 meV per atom lower.", "Another structure of this formula, one built by analogy in space group P-1, lies 23 meV per atom below the crystal."]}, "run_times": {"this_property": ["Our DFT code, r²SCAN single point with Bader charges (10 atoms, 7×7×7 k-mesh, spin-polarised): 27 s on 16 vCPUs (AMD EPYC)."]}}